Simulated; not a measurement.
{"formula": "Mn5Ni8Sn3", "space_group": "R-3m", "property": "magnetic ground state among collinear orders", "method": {"name": "r²SCAN", "program": "dft", "known_error": "On metals of V to Ni other than oxides and halides in our tests, it told rightly whether a magnet has a net moment or is an antiferromagnet in 82 of 96, made strong magnets' net moments 14% too large on average, and gave moments to 13 of 22 that have no magnetic order. Its competing phases and elements may have used any of our builds. Put on one zero, their energies agreed within 0.13 meV per atom in nine of ten, but about one magnetic run in fifty ended in another state."}, "notes": ["The moments are spins alone, and a site's is that within a sphere whose radius is about 0.4 of its atom's shortest bond.", "A label such as Mn1 counts that element's sites, in the structure's order.", "The values with spin–orbit coupling rest on a further run, with no atom moved and the spins started along c. All the others leave it out.", "Moments that are too large can reverse the polarisation's sign, as they do in iron.", "In our tests r²SCAN made most magnetic metals' net moments too large, a few by over half. A weak moment can be several times too large, and even a large one may not be real."], "caution": "Some of these results are doubtful; see the notes after them.", "structure": {"cell": {"a": 4.217, "c": 41.653}, "sites": [["Mn", "3a", 0, 0, 0], ["Mn", "6c", 0, 0, 0.1246], ["Mn", "6c", 0, 0, 0.3737], ["Ni", "6c", 0, 0, 0.0599], ["Ni", "6c", 0, 0, 0.1878], ["Ni", "6c", 0, 0, 0.314], ["Ni", "6c", 0, 0, 0.4374], ["Sn", "3b", 0, 0, 0.5], ["Sn", "6c", 0, 0, 0.2506]], "relaxed_in": "r²SCAN", "starting_structure": "a calculated one from the Materials Project"}, "values": {"magnetic_order": "ferromagnetic", "kind_of_order_is_decided_in_this_method": true, "net_moment_μB_per_formula_unit": 22.94, "magnetisation_T": 1.25, "site_moments_μB": {"Mn1": 3.8, "Mn2": 3.82, "Mn3": 3.77, "Ni1": 0.52, "Ni2": 0.3, "Ni3": 0.87, "Ni4": 0.24}, "spin_polarisation_at_fermi_level_percent": -34, "with_spin_orbit": {"sizes_of_spin_moments_μB": {"Mn": 3.79, "Ni": {"from": 0.24, "to": 0.87}}, "net_spin_moment_μB_per_formula_unit": 22.92}, "without_it_on_the_same_k_points": {"sizes_of_spin_moments_μB": {"Mn": 3.8, "Ni": {"from": 0.24, "to": 0.87}}, "net_spin_moment_μB_per_formula_unit": 22.94}, "list_of_orders": [{"order": "parallel spins", "energy_meV_per_magnetic_atom": 0}, {"order": "spins opposed in none of the Mn1–Mn3 pairs at 2.96 Å, all of the Mn2–Mn2 pairs at 4.27 Å and none of the Mn2–Mn3 pairs at 4.27 Å", "energy_meV_per_magnetic_atom": 8.0}, {"order": "spins opposed in none of the Mn1–Mn3 pairs at 2.96 Å, none of the Mn2–Mn2 pairs at 4.27 Å and all of the Mn2–Mn3 pairs at 4.27 Å", "energy_meV_per_magnetic_atom": 10.8}, {"order": "spins opposed in all of the Mn1–Mn3 pairs at 2.96 Å, none of the Mn2–Mn2 pairs at 4.27 Å and none of the Mn2–Mn3 pairs at 4.27 Å", "energy_meV_per_magnetic_atom": 43}]}, "ground_state": {"method": "r²SCAN", "program": "dft", "energy_above_hull_meV_per_atom": 22}, "notes_on_the_results": {"notes": ["By their coarse meshes of k-points, the list's energies can be several meV off.", "The polarisation is averaged over about 0.1 eV, and is negative since it favours the minority spin.", "This is the lowest state found from 20 collinear starts. The list's distances and energies, per magnetic atom, are from rougher runs with fewer k-points, on the structure relaxed from parallel spins. With the two compared states relaxed and with the full k-points, the best other state lies 9.6 meV per magnetic atom higher. The list leaves out further states, from +19.8 up. The atoms that count as magnetic here are all of the Mn and half of the Ni."]}}